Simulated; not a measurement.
{"formula": "Rh2NiSi", "space_group": "Fm-3m", "property": "orbital make-up of the electronic states", "method": {"name": "r²SCAN, with Löwdin's projections of the states", "program": "our DFT code", "known_error": "In our tests on 61 crystals, our DFT code and VASP agreed within 0.05 eV on a centre and 1 point on a share nine times in ten, but another choice of orbitals often changes a share by 10 to 60% of itself, and typically moves a centre by 0.1 eV, or by 0.3 for an early metal's d and 0.7 for a metal's p."}, "notes": ["Our DFT code projects the states on free atoms' orbitals, made orthogonal by Löwdin's method, and our own script averages over energy, so counts and shares are approximate.", "A shell's centre is the mean energy of the middle 80% of its filled states, over all its element's atoms, and its marks are the means around their 10% and 90% points. Its count includes its share of the bonds, so a formally empty shell has one too.", "Energies are from the Fermi level, and states are counted down to −12 eV, or −17 for Si 3p. A shell may have gaps between its marks, so its centre is a mean and needn't be a level. Weight in a distant band can pull a mark far out, and the centre too.", "Densities of states are of both spins, and are converged to about 5%, except beside narrow peaks and in dips. Those at the Fermi level are averaged over about 0.1 eV, so beside a steep edge they take in its tail.", "The rest of the states lies in shells that aren't named, such as most elements' outer s, or in no orbital, as between the atoms. Most metals' empty p shells aren't projected on, so their neighbours' counts and shares take in part of that weight.", "The remaining notes are on the crystal's structure and ground state.", "r²SCAN can give a metal moments that are too large, or that the real one lacks, and can choose the wrong order."], "caution": "The crystal's structure or ground state is in some doubt; see the notes after the results.", "structure": {"cell": {"a": 5.837}, "sites": [["Rh", "8c", 0.25, 0.25, 0.25], ["Ni", "4a", 0, 0, 0], ["Si", "4b", 0.5, 0.5, 0.5]], "relaxed_in": "r²SCAN", "starting_structure": "a calculated one from the Alexandria database"}, "values": {"filled_shells": {"Rh 4d": {"electrons_per_atom": 8.4, "centre_eV": -3.38, "lower_mark_eV": -5.9, "upper_mark_eV": -1.0}, "Ni 3d": {"electrons_per_atom": 8.7, "centre_eV": -2.26, "lower_mark_eV": -4.6, "upper_mark_eV": -0.8}, "Si 3p": {"electrons_per_atom": 2.8, "centre_eV": -5.11, "lower_mark_eV": -7.0, "upper_mark_eV": -2.0}}, "states_at_the_fermi_level_per_eV_per_atom": 0.55, "mean_states_per_eV_per_atom_in_ranges_from_the_fermi_level": {"−1.5 to 0 eV": 1.0, "−0.3 to 0 eV": 0.52, "0 to 0.3 eV": 0.81, "0 to 1.5 eV": 0.54}, "shares_at_the_fermi_level_percent": {"Ni 3d": 48, "Rh 4d": 44, "Si 3p": 4, "the rest": 4}, "states_at_the_fermi_level_per_eV_per_atom_of_its_element": {"Rh 4d": 0.48, "Ni 3d": 1.06, "Si 3p": 0.095}}, "ground_state": {"method": "r²SCAN", "program": "our DFT code", "energy_above_hull_meV_per_atom": 56, "magnetic_order": "antiferromagnetic"}, "notes_on_the_results": {"notes": ["Within 1.5 eV of the Fermi level the density of states, per eV and atom and averaged over about 0.1 eV, is highest (1.97) at −1.15 eV. Within 1.5 eV of the Fermi level it is lowest (0.36) at the upper end of that range.", "The remaining notes are on the crystal's structure and ground state.", "In its magnetic order, a distortion strains the crystal by up to 1.0% and shifts atoms by up to 0.07 Å, which is averaged out in the structure that is given."]}, "run_times": {"this_property": ["Our DFT code, r²SCAN single point with density of states (16 atoms, 10×10×10 k-mesh, 19×19×19 k-mesh for the density of states, spin-polarised): 96 s on 16 vCPUs (AMD EPYC)."]}}